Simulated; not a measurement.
{"formula": "Sb2Te", "space_group": "P-3m1", "property": "electron–phonon coupling and superconductivity", "method": {"name": "An attempt at harmonic phonons and their coupling to the electrons by linear response in r²SCAN, without spin–orbit coupling", "program": "dft", "known_error": "In our tests on 39 superconductors it gave 0.3 to 5.5 times the measured transition temperature, and typically 1.3 times, on 20 its λ was typically 1.5 times the value inferred from experiment, and a few metals that hardly superconduct, or don't, got transitions of up to 12 K."}, "notes": ["The run wasn't on the structure given, but on the one to which it relaxes again in r²SCAN without dispersion forces."], "caution": "The crystal's structure or ground state is in some doubt; see the notes after the results.", "structure": {"cell": {"a": 4.31, "c": 17.787}, "sites": [["Sb", "2c", 0, 0, 0.3489], ["Sb", "2d", "1/3", "2/3", 0.11], ["Sb", "2d", "1/3", "2/3", 0.4343], ["Te", "1a", 0, 0, 0], ["Te", "2d", "1/3", "2/3", 0.7948]], "relaxed_in": "r²SCAN+rVV10", "starting_structure": "a calculated one from the Materials Project"}, "values": {"electron_phonon_coupling_lambda": null, "superconducting_temperature_K": null}, "ground_state": {"method": "r²SCAN+rVV10", "program": "dft", "energy_above_hull_meV_per_atom": 6, "magnetic_order": "none"}, "notes_on_the_results": {"notes": ["No value is given. On its mesh of k-points, and without spin–orbit coupling, r²SCAN gives it a gap of about 0.2 eV, so the linear response wasn't started. The crystal may be a semiconductor, or a semimetal whose small pockets that mesh misses.", "The remaining notes are on the crystal's structure and ground state.", "The ground state's bands, in r²SCAN+rVV10, touch or overlap only slightly, and that functional can close a real gap."]}, "run_times": {"this_property": ["r²SCAN single point (9 atoms, 36 k-points): 5 s on 4 vCPUs (Intel Xeon).", "r²SCAN relaxation (9 atoms, 98 k-points, 7 steps): 13 s on 4 vCPUs (AMD EPYC).", "r²SCAN relaxation (9 atoms, 162 k-points, 7 steps): 9 s on 16 vCPUs (AMD EPYC).", "Together these used 3.6 vCPU-minutes."]}}